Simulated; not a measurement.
{"formula": "Hf2Ni3Ag", "space_group": "P4mm", "property": "Bader charges", "method": {"name": "r²SCAN, with Bader's analysis of the density", "program": "our DFT code", "known_error": "In our tests on over 100 crystals, our DFT code's and VASP's mean charges of an element differed by 0.01 e in the median, and by about 0.3 e at most, in perchlorates, where our DFT code's match a calculation with all the electrons."}, "notes": ["Sites are numbered by element in the order of the structure's list, and are given only where an element's atoms differ by 0.05 e or more.", "A Bader charge is not an oxidation state: in a salt it's usually smaller, and in an alloy it also counts how the atoms share the space.", "Our own script averages the atoms' charges, and gives any maximum of the density on a bond between two like atoms of a non-metal or metalloid to those atoms.", "Electrons between the atoms, as in an electride, count as an atom's unless the density has a maximum there.", "The values leave out spin–orbit coupling."], "values": {"mean_charges_e": {"Hf": 1.54, "Ni": -0.79, "Ag": -0.7}, "charges_of_unlike_sites_e": {"Ni1": -0.78, "Ni2": -0.7, "Ni3": -0.9}, "mean_basin_volumes_Å3": {"Hf": 13.3, "Ni": 14.9, "Ag": 18.9}}, "structure": {"cell": {"a": 3.273, "c": 8.417}, "sites": [["Hf", "1a", 0, 0, 0], ["Hf", "1b", 0.5, 0.5, 0.4606], ["Ni", "1a", 0, 0, 0.3052], ["Ni", "1a", 0, 0, 0.6213], ["Ni", "1b", 0.5, 0.5, 0.1424], ["Ag", "1b", 0.5, 0.5, 0.7968]], "relaxed_in": "r²SCAN", "starting_structure": "a calculated one from the Open Quantum Materials Database"}, "ground_state": {"method": "r²SCAN", "program": "our DFT code", "energy_above_hull_meV_per_atom": 105, "magnetic_order": "none"}, "run_times": {"this_property": ["Our DFT code, r²SCAN single point with Bader charges (6 atoms, 968 k-points): 91 s on 4 vCPUs (Intel Xeon)."]}}